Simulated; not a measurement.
{"formula": "C16H10N4", "space_group": "P-1", "property": "Bader charges", "method": {"name": "r²SCAN+rVV10, with Bader's analysis of the density", "program": "our DFT code", "known_error": "In our tests on over 100 crystals, our DFT code's and VASP's mean charges of an element differed by 0.01 e in the median, and by about 0.3 e at most, in perchlorates, where our DFT code's match a calculation with all the electrons."}, "notes": ["Sites are numbered by element in the order of the structure's list, and are given only where an element's atoms differ by 0.05 e or more.", "A Bader charge is not an oxidation state: in a salt it's usually smaller, and in an alloy it also counts how the atoms share the space.", "Our own script averages the atoms' charges, and gives any maximum of the density on a bond between two like atoms of a non-metal or metalloid to those atoms."], "caution": "The crystal's structure or ground state is in some doubt; see the notes after the results.", "values": {"mean_charges_e": {"C": 0.25, "H": 0.14, "N": -1.35}, "charges_of_unlike_sites_e": {"C1": 0.41, "C2": 0.0, "C3": 0.01, "C4": 1.09, "C5": -0.03, "C6": -0.01, "C7": -0.03, "C8": 0.54, "H1": 0.53, "H2": 0.04, "H3": 0.05, "H4": 0.05, "H5": 0.05}, "mean_basin_volumes_Å3": {"C": 9.6, "H": 6.2, "N": 15.2}}, "structure": {"cell": {"a": 3.793, "b": 8.28, "c": 9.179, "alpha": 99.14, "beta": 89.8, "gamma": 103.14}, "sites": [["C", "2i", 0.012, 0.0182, 0.1516], ["C", "2i", 0.2181, 0.1255, 0.935], ["C", "2i", 0.2322, 0.1446, 0.0887], ["C", "2i", 0.271, 0.1401, 0.6885], ["C", "2i", 0.2487, 0.5618, 0.2908], ["C", "2i", 0.399, 0.2269, 0.8318], ["C", "2i", 0.3543, 0.6199, 0.1595], ["C", "2i", 0.3897, 0.6584, 0.425], ["H", "2i", 0.1262, 0.082, 0.3884], ["H", "2i", 0.0567, 0.4427, 0.2895], ["H", "2i", 0.2486, 0.5467, 0.0538], ["H", "2i", 0.308, 0.6142, 0.5278], ["H", "2i", 0.4103, 0.2519, 0.1551], ["N", "2i", 0.0291, 0.9939, 0.7001], ["N", "2i", 0.371, 0.1935, 0.562]], "relaxed_in": "r²SCAN+rVV10", "starting_structure": "a measured one from the Crystallography Open Database"}, "ground_state": {"method": "r²SCAN+rVV10", "program": "our DFT code", "energy_above_hull_meV_per_atom": 167, "magnetic_order": "none"}, "notes_on_the_results": {"notes": ["The remaining notes are on the crystal's structure and ground state.", "Its volume ends 6% smaller and its cell's a ends 8% shorter than in the measured structure from which it began. The calculation leaves out thermal and zero-point expansion.", "In our tests on crystals of molecules, so narrow a gap in r²SCAN+rVV10 was typically 25 to 40% narrower than HSE06's, which may itself be too narrow."]}, "run_times": {"this_property": ["Our DFT code, r²SCAN+rVV10 single point with Bader charges (30 atoms, 144 k-points): 9 s on 16 vCPUs (AMD EPYC)."]}}